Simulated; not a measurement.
{"formula": "CdAlAsSe", "space_group": "R3m", "property": "Seebeck coefficient against doping and temperature", "of": {"carriers": "holes"}, "method": {"name": "Boltzmann equation at a constant relaxation time, on r²SCAN's bands with spin–orbit coupling and without rVV10", "program": "The DFT code and BoltzTraP2 26.3.1"}, "notes": ["BoltzTraP2 interpolated the bands from 138 k-points that symmetry leaves distinct, and misses further points near the edges by about 1 meV.", "Each mass is that of one parabolic band with as many holes and the same conductivity or Seebeck coefficient.", "The values without an axis are for grains of all orientations side by side.", "While one sign of carrier conducts, the coefficient depends on how the relaxation time changes with energy, and not on its length. The second set of values has scattering in proportion to the density of states, which in doped crystals missed measurements by more, nearly always falling short, and sometimes had the wrong sign.", "Doping only moves the Fermi level in the static crystal's bands, which is crude at 10²¹ per cm³. Phonon drag and polarons are left out, and whether the crystal can be so doped or so heated isn't calculated.", "The remaining notes are on the crystal's structure and ground state.", "The gap in r²SCAN+rVV10 is typically 20 to 30% too narrow, by our tests."], "caution": "Some of these results are doubtful; see the notes after them.", "structure": {"cell": {"a": 4.104, "c": 20.663}, "sites": [["Cd", "3a", 0, 0, 0], ["Al", "3a", 0, 0, 0.4935], ["As", "3a", 0, 0, 0.1254], ["Se", "3a", 0, 0, 0.6105]], "relaxed_in": "r²SCAN+rVV10", "starting_structure": "a calculated one, made by putting other elements into a structure from the Materials Project or the Crystallography Open Database and relaxing it with the learned potential PET-OMat"}, "values": {"net_doping_per_cm3": [1e+18, 1e+19, 1e+20, 1e+21], "seebeck_coefficient_microvolt_per_K": {"300 K": [413, 233, 119, 46], "600 K": [572, 378, 210, 89], "900 K": [659, 462, 276, 128]}, "seebeck_coefficient_with_scattering_by_density_of_states_microvolt_per_K": {"300 K": [312, 131, 39, 15], "600 K": [444, 252, 102, 35], "900 K": [531, 335, 161, 57]}, "seebeck_coefficient_by_axis_microvolt_per_K": {"a": {"300 K": [407, 227, 115, 43], "600 K": [565, 372, 205, 84], "900 K": [652, 455, 270, 121]}, "c": {"300 K": [457, 273, 136, 55], "600 K": [606, 410, 232, 106], "900 K": [691, 493, 304, 152]}}, "conductivity_over_relaxation_time_1e18_per_ohm_m_s": {"300 K": [0.055, 0.51, 3.8, 32], "600 K": [0.041, 0.4, 3.7, 31], "900 K": [0.036, 0.35, 3.4, 30]}, "conductivity_over_relaxation_time_by_axis_1e18_per_ohm_m_s": {"a": {"300 K": [0.073, 0.67, 4.8, 38], "600 K": [0.051, 0.5, 4.5, 36], "900 K": [0.043, 0.43, 4.1, 35]}, "c": {"300 K": [0.019, 0.19, 1.9, 20], "600 K": [0.02, 0.2, 2.0, 20], "900 K": [0.02, 0.2, 2.0, 21]}}, "undoped_seebeck_coefficient_microvolt_per_K": {"900 K": -610}, "undoped_seebeck_coefficient_with_scattering_by_density_of_states_microvolt_per_K": {"900 K": -874}, "undoped_seebeck_coefficient_by_axis_microvolt_per_K": {"a": {"900 K": -525}, "c": {"900 K": -773}}, "undoped_conductivity_over_relaxation_time_1e18_per_ohm_m_s": {"900 K": 0.00025}, "undoped_conductivity_over_relaxation_time_by_axis_1e18_per_ohm_m_s": {"a": {"900 K": 0.00024}, "c": {"900 K": 0.00026}}, "undoped_carriers_of_each_sign_per_cm3": {"900 K": 1100000000000000.0}, "fermi_level_below_the_valence_band_top_eV": {"300 K": [-0.06, 0.01, 0.11, 0.31], "600 K": [-0.19, -0.07, 0.07, 0.3], "900 K": [-0.36, -0.18, 0.01, 0.28]}, "conductivity_mass_in_electron_masses": {"300 K": [0.51, 0.55, 0.73, 0.88], "600 K": [0.69, 0.7, 0.77, 0.91], "900 K": [0.79, 0.8, 0.83, 0.94]}, "seebeck_mass_in_electron_masses": {"300 K": [0.54, 0.59, 0.96, 1.5], "600 K": [0.92, 0.94, 1.1, 1.6], "900 K": [1.2, 1.2, 1.3, 1.6]}, "highest_power_factor_over_relaxation_time_1e10_W_per_m_K2_s": {"300 K": 7.2, "600 K": 24, "900 K": 49}, "doping_at_that_power_factor_per_cm3": {"300 K": 4e+20, "600 K": 9e+20, "900 K": 1e+21}, "seebeck_coefficient_at_that_power_factor_microvolt_per_K": {"300 K": 69, "600 K": 95, "900 K": 128}, "with_a_coefficient_of_at_least_100_microvolt_per_K": {"highest_power_factor_over_relaxation_time_1e10_W_per_m_K2_s": {"300 K": 6.3, "600 K": 24}, "doping_at_that_power_factor_per_cm3": {"300 K": 2e+20, "600 K": 8e+20}, "seebeck_coefficient_at_that_power_factor_microvolt_per_K": {"300 K": 101, "600 K": 100}}, "gap_of_these_bands_eV": 1.56}, "ground_state": {"method": "r²SCAN+rVV10", "program": "dft", "energy_above_hull_meV_per_atom": 11, "magnetic_order": "none"}, "notes_on_the_results": {"notes": ["The bands have a gap of 1.56 eV, against a gap of 1.66 eV without spin–orbit coupling.", "Within 0.3 eV of their top, the valence bands have maxima at Γ (one valley) and at Γ (one valley, 0.14 eV lower).", "The undoped values hang on the gap, and the coefficient above all on the assumption that electrons and holes have the same relaxation time. At 900 K they hold only for a perfect crystal, since a real one's defects can outnumber so few carriers. At 900 K the coefficient can be tens of μV/K off, since the sums count no state over 18 kT from the Fermi level. At 300 and 600 K the gap is too wide for the sums to give them.", "The highest power factor is sought among the dopings of 10¹⁷ to 10²¹ per cm³ that give the coefficient the carriers' own sign, and leave the Fermi level within 0.5 eV of the gap. At 900 K it is still rising at one of those limits. At 300 and 600 K its coefficient is under 100 μV/K in size, so the carriers' own conduction of heat would leave a poor thermoelectric."], "on_the_method": {"known_error": "In our only tests with gaps over 1 eV in r²SCAN, on three oxides and TiCoSb, whose gaps reach 2.2 eV, it fell short of all 14 measured coefficients, typically by a third."}}, "run_times": {"this_property": ["r²SCAN single point, 2 runs (4 atoms): 6 s (108 k-points) and 7 s (400 k-points) on 4 vCPUs (Intel Xeon 6975P-C).", "r²SCAN single point with band energies, 2 runs (4 atoms, 108 k-points): 4 s (bands at 3 k-points) and 10 s (bands at 68 k-points) on 4 vCPUs (Intel Xeon).", "r²SCAN+SOC single point with band energies, 4 runs (4 atoms, 108 k-points): from 11 s (bands at 12 k-points) to 26 s (bands at 38 k-points) on 4 vCPUs, summing to 80 s.", "BoltzTraP2, band interpolation and Boltzmann transport (4 atoms, 14 bands, 138 irreducible k-points): 22 s on 4 vCPUs (AMD EPYC).", "BoltzTraP2, band interpolation and search for valleys (4 atoms, 14 bands, 138 irreducible k-points): 16 s on 4 vCPUs (AMD EPYC).", "Together these used 9.7 vCPU-minutes."]}}